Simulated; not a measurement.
{"formula": "SrP2O6", "space_group": "P-1", "property": "spin–orbit splittings at the band edges", "method": {"name": "r²SCAN with spin–orbit coupling", "program": "dft", "known_error": "In our tests on 11 semiconductors with no atom heavier than tellurium, r²SCAN's split-off energies were typically 5% under the measured ones (in Carrier and Wei, arXiv:cond-mat/0403409), while its gaps are usually too narrow, and its spin splittings have had only one test against measurement (Sakano et al., arXiv:1205.3005)."}, "notes": ["The bands, and so the gap, were made self-consistent with spin–orbit coupling, with no atom moved.", "The crystal has an inversion, which with time reversal keeps every level twofold, so no band's spins are split.", "Coordinates of k are in the reciprocal axes of the conventional cell.", "The remaining notes are on the crystal's structure and ground state.", "The gap in r²SCAN is typically 20 to 30% too narrow, by our tests."], "caution": "The crystal's structure or ground state is in some doubt; see the notes after the results.", "structure": {"cell": {"a": 5.726, "b": 7.207, "c": 7.432, "alpha": 110.71, "beta": 111.33, "gamma": 94.04}, "sites": [["Sr", "2i", 0.2009, 0.3289, 0.1754], ["P", "2i", 0.1952, 0.3221, 0.6815], ["P", "2i", 0.2472, 0.9408, 0.7233], ["O", "2i", 0.0592, 0.9668, 0.8216], ["O", "2i", 0.0934, 0.8047, 0.4722], ["O", "2i", 0.1749, 0.4571, 0.8793], ["O", "2i", 0.3155, 0.4146, 0.5763], ["O", "2i", 0.3504, 0.1548, 0.7253], ["O", "2i", 0.4707, 0.8558, 0.7978]], "relaxed_in": "r²SCAN", "starting_structure": "a calculated one from the Alexandria database"}, "values": {"r²SCAN_gap_without_the_coupling_eV": 6.07, "r²SCAN_gap_with_the_coupling_eV": 6.07, "valence_top_at": "zone-boundary point k = (0.5, 0, 0)", "conduction_bottom_at": "Γ", "valence_spin_splitting_meV": 0, "valence_spin_splitting_coefficient_α_eV_Å": 0, "conduction_spin_splitting_meV": 0, "conduction_spin_splitting_coefficient_α_eV_Å": 0}, "measured": ["Measured on Sr(PO3)2 (amorphous): optical gap 6.8 eV (VUV transmission edge).", "Measured on Sr(PO3)2 (amorphous): optical gap 6.8 eV (metaphosphate glass, thin sample, edge at 180 nm, VUV transmission edge)."], "ground_state": {"method": "r²SCAN", "program": "dft", "energy_above_hull_meV_per_atom": 34, "magnetic_order": "none"}, "notes_on_the_results": {"notes": ["Without the coupling, neither edge is a threefold level that lies clear of the other bands, so no split-off energy is given.", "The remaining notes are on the crystal's structure and ground state.", "The crystal's relaxation moved far from the starting structure.", "The crystal lies 34 meV per atom above another structure of this formula, a measured one (COD 8104077) in space group P2_1/c."]}, "run_times": {"this_property": ["r²SCAN+SOC single point with band energies (18 atoms, 36 k-points, with a search for the band edges over many further k-points): 13 s on 16 vCPUs (AMD EPYC)."]}}